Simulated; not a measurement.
{"formula": "YbBi2O4I", "space_group": "P4/mmm", "property": "altermagnetism and spin splitting", "method": {"name": "r²SCAN", "program": "dft", "known_error": "Its classing of a given order agreed with a second analysis for all 137 antiferromagnets in our tests, so it is as sure as the calculated order and structure."}, "notes": ["In the calculated order, spins are opposed in half of the Yb–Yb pairs at 3.88 Å and in all at 5.49 Å. The real crystal's pattern can be another.", "The values leave out spin–orbit coupling.", "The remaining notes are on the crystal's structure and ground state.", "r²SCAN binds trivalent Yb too weakly, by about 0.6 eV for each Yb atom beyond its usual error, and divalent YbCl₂ by 0.4, in our tests against measurement. It also puts Yb's filled 4f levels too high, which narrows the gap of a compound of divalent Yb or closes it.", "Beside the open 4f shell of trivalent Ce, Eu or Yb, the gap in r²SCAN usually opens at the 4f levels, and was 4 to 8 times too narrow in our tests on five oxides.", "With spin–orbit coupling a gap in r²SCAN is usually too narrow, so it needn't be nearer the real one than the gap without.", "r²SCAN can choose the wrong magnetic order, or give one to a crystal that really has none."], "values": {"is_altermagnet": false, "largest_spin_moment_within_a_sphere_μB": 0.9}, "structure": {"cell": {"a": 3.885, "c": 9.668}, "sites": [["Yb", "1a", 0, 0, 0], ["Bi", "2h", 0.5, 0.5, 0.2532], ["O", "4i", 0, 0.5, 0.1393], ["I", "1b", 0, 0, 0.5]], "relaxed_in": "r²SCAN", "starting_structure": "a measured one from the Crystallography Open Database"}, "ground_state": {"method": "r²SCAN", "program": "dft", "energy_above_hull_meV_per_atom": 0, "magnetic_order": "antiferromagnetic"}, "notes_on_the_results": {"notes": ["It isn't an altermagnet, since a translation takes one spin's atoms to the other's, which makes the two spins' bands the same at every k-point. None of the orders that were searched is one."]}}